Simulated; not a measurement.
{"formula": "TaNbSe3", "space_group": "P2_1/m", "property": "band gap", "method": {"name": "HSE06, without phonons or spin–orbit coupling, but for the values that name the coupling", "program": "dft", "known_error": "In our tests HSE06 closed several narrow gaps, of up to 0.3 eV, and an optical one of 0.75 eV. A zero can also be false where the real crystal has a lower symmetry."}, "notes": ["The calculation keeps the crystal's symmetry, so it could miss a gap that needs orbitals or charges to order, or atoms to pair."], "structure": {"cell": {"a": 6.621, "b": 3.456, "c": 9.282, "beta": 104.37}, "sites": [["Ta", "2e", 0.1148, 0.25, 0.1347], ["Nb", "2e", 0.3257, 0.25, 0.5028], ["Se", "2e", 0.5225, 0.25, 0.2957], ["Se", "2e", 0.7311, 0.25, 0.0119], ["Se", "2e", 0.9653, 0.25, 0.6609]], "relaxed_in": "r²SCAN", "starting_structure": "a calculated one, made by putting other elements into a structure from the Materials Project or the Crystallography Open Database and relaxing it with the learned potential PET-OMat"}, "values": {"band_gap_eV": 0.0, "band_gap_with_spin_orbit_eV": 0.0}, "ground_state": {"method": "r²SCAN", "program": "dft", "energy_above_hull_meV_per_atom": 24, "band_gap_eV": 0.0, "band_gap_with_spin_orbit_eV": 0.0, "magnetic_order": "none"}, "notes_on_the_results": {"notes": ["When HSE06 is made self-consistent with spin–orbit coupling, there is still no gap."]}, "run_times": {"this_property": ["HSE06 single point with band energies (10 atoms, 80 k-points, bands at 11 k-points): 22 s on 16 vCPUs (AMD EPYC).", "HSE06 single point (10 atoms, 80 k-points): 20 s on 16 vCPUs (AMD EPYC).", "r²SCAN+SOC single point with band energies (10 atoms, 140 k-points, with a search for the band edges over many further k-points): 32 s on 16 vCPUs (AMD EPYC).", "HSE06+SOC single point with band energies (10 atoms, 80 k-points, bands at 4 k-points): 4.2 min on 32 vCPUs (Intel Xeon).", "Together these used 2.6 vCPU-hours."]}}